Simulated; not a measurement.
{"material": "amorphous Ni₆₃Zr₃₇", "nominal_atomic_percent": {"Ni": 63.0, "Zr": 37.0}, "how_its_cells_were_made": "The learned potential PET-MAD-S 1.6 cooled 6 melts of about 100 atoms (starting temperature 1900 to 2100 K) at 15 to 16 K/ps, with its pressure corrected to DFT's, to 45% of their starting temperature, and then to 300 K in a few ps. VASP, in r²SCAN at one k-point, without spin, then relaxed each glass's atoms and volume at 0 K. So fast a quench leaves more disorder than a real glass has, and the composition may really crystallise or unmix.", "cell": "Number 3 of 6. One cell's values scatter about the glass's.", "atoms_in_the_cell": {"Ni": 63, "Zr": 37}, "structure": {"method": "A learned potential's quench, relaxed in r²SCAN by VASP.", "cubic_cell_side_angstrom": 11.381, "positions_angstrom": {"Ni": [[4.84, 2.52, 8.98], [5.23, 2.62, 0.17], [7.74, 2.57, 1.28], [6.26, 11.04, 4.5], [5.16, 8.11, 2.17], [1.85, 6.62, 7.61], [1.76, 7.88, 9.76], [3.23, 0.29, 8.52], [3.23, 10.99, 0.06], [4.64, 6.2, 6.5], [8.68, 3.46, 5.69], [10.48, 3.47, 2.44], [4.6, 6.04, 1.47], [6.5, 2.47, 4.35], [3.62, 1.44, 1.6], [3.77, 6.82, 8.93], [8.72, 11.33, 1.88], [4.11, 8.38, 6.84], [7.32, 0.59, 8.52], [7.62, 0.39, 11.13], [3.82, 9.44, 8.99], [9.91, 3.45, 9.68], [9.24, 7.15, 2.01], [6.65, 4.7, 0.78], [2.75, 7.64, 2.68], [10.03, 5.77, 9.78], [0.68, 4.76, 4.12], [8.75, 10.55, 4.37], [7.45, 5.56, 9.95], [10.97, 10.61, 7.79], [2.92, 5.07, 3.05], [10.9, 10.56, 0.54], [0.23, 7.35, 3.56], [0.44, 3.51, 0.14], [2.62, 6.5, 0.3], [3.82, 1.83, 6.78], [8.6, 7.83, 9.4], [6.85, 9.65, 9.57], [1.46, 9.15, 4.5], [4.47, 10.44, 2.17], [8.64, 7.22, 6.6], [1.17, 0.94, 0.58], [6.21, 9.83, 0.59], [4.48, 4.02, 5.19], [2.86, 10.99, 5.84], [2.95, 4.14, 0.74], [5.91, 4.83, 8.09], [11.35, 6.74, 5.85], [1.59, 1.0, 4.42], [6.42, 8.3, 5.63], [8.6, 9.36, 0.52], [11.33, 1.03, 9.65], [4.77, 6.5, 3.94], [6.96, 6.36, 2.7], [0.68, 3.15, 8.89], [1.39, 8.6, 0.88], [7.82, 4.1, 3.04], [11.13, 2.56, 4.86], [8.67, 7.8, 4.38], [2.18, 3.29, 5.28], [11.09, 0.72, 2.71], [10.45, 8.87, 5.61], [7.73, 0.77, 6.01]], "Zr": [[8.33, 9.78, 6.84], [2.65, 2.22, 10.38], [8.87, 1.75, 3.73], [10.76, 7.69, 8.15], [10.6, 7.83, 11.25], [10.01, 1.73, 0.39], [7.19, 9.15, 2.96], [0.71, 5.72, 1.73], [1.58, 2.72, 2.51], [5.27, 0.25, 10.2], [9.17, 4.88, 0.71], [9.34, 10.54, 9.74], [10.37, 9.35, 2.72], [7.36, 2.85, 10.05], [1.93, 10.66, 2.42], [9.53, 1.77, 7.6], [4.15, 1.28, 4.32], [6.23, 7.54, 8.23], [6.21, 0.8, 2.02], [6.29, 2.67, 6.86], [3.25, 4.24, 7.56], [2.4, 6.44, 5.09], [9.65, 5.44, 4.12], [4.77, 4.99, 10.42], [1.74, 9.22, 7.09], [4.01, 8.53, 11.29], [8.56, 5.08, 7.77], [0.09, 4.41, 6.72], [5.1, 3.83, 2.62], [1.23, 5.36, 9.88], [10.96, 11.24, 5.31], [1.34, 1.48, 7.18], [4.17, 9.18, 4.42], [7.07, 7.33, 0.24], [6.72, 5.5, 5.2], [1.27, 10.28, 10.06], [5.34, 10.82, 7.07]]}}, "density": {"method": "The volume that VASP's r²SCAN gave after the learned potential's quench.", "known_error": "Against 31 measured amorphous metals it was 3% high on average, and its root-mean-square error in a change was 9%.", "g_per_cm3": 7.97}, "resistivity": {"method": "Calculated by the Kubo–Greenwood formula, in r²SCAN without spin, by our plane-wave PAW DFT code, at 500 eV on a shifted 3×3×3 mesh. The formula's delta function is broadened to a half-width of 0.1 eV at 1/e of its height. The conductivity is averaged over the axes. The structure is VASP's relaxed one, with no thermal motion, so the temperature enters only by the Fermi function. Spin–orbit coupling, localisation beyond the cell, and a real sample's impurities, voids and surfaces are left out.", "known_error": "It narrowly missed our bar on 93 measured amorphous metals with under 40% of Mn, Fe and Co. It was about 10% low on average, and the root-mean-square error of the logarithm was 26% (32% among films), against 53% for one constant. By a split made afterwards, the 71 that are based on transition metals give 21% against 28%, with 83% of clearly different pairs in the right order, where our bar is 85%. All ten that measure over 300 µΩ cm came out at 0.4 to 0.7 of that. Only one of the 93 held nitrogen, and none was a boride or phosphide of an early transition metal.", "at_300_k_microohm_cm": 170.0, "at_other_broadenings_microohm_cm": {"0.05 eV": 176.0, "0.2 eV": 168.0, "0.4 eV": 169.0}, "notes_on_the_results": {"cautions": ["Among the checked alloys that were calculated at 100 to 200 µΩ cm, one constant did as well as this method (22%), so a small difference from another such alloy may not be real."]}}, "density_of_states": {"method": "Our sums over the same levels, in r²SCAN without spin, by our plane-wave PAW DFT code, each broadened by exp(−x²/s²) with s = 0.15 eV, and counting both spins.", "known_error": "It wasn't checked against measurements. A measured Sommerfeld coefficient is larger than the bare one, by the electrons' coupling to vibrations and spins.", "at_the_fermi_level_per_ev_and_atom": 0.71}, "run_times": ["r²SCAN ground state and Kubo–Greenwood sums in our DFT code (100 atoms): 313 s on 16 vCPUs (AMD EPYC)."]}